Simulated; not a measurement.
{"formula": "La2YRh4Ga3", "space_group": "P-4m2", "property": "relaxed structure and formation energy", "method": {"name": "r²SCAN", "program": "dft", "known_error": "On alloys and other crystals with few anions or none in our tests, it missed measured formation enthalpies by 0.05 eV per atom and volumes by 1.5% on average. Its competing phases and elements may have used any of our builds. Put on one zero, their energies agreed within 0.13 meV per atom in nine of ten, but about one magnetic run in fifty ended in another state."}, "notes": ["A learned potential took the relaxation's first steps, and DFT finished it. No distortion of lower symmetry was looked for, except any that an order of spins or orbitals brings, so the crystal may be unstable against one.", "The hull is built from a list of measured and predicted phases of these elements, in the same method. Most of those were relaxed by a learned potential and then loosely by DFT, which in a few left the potential's cell as it was.", "In our tests the cohesive energies of 22 transition metals missed by 0.4 eV per atom on average, and a compound carries its elements' errors in proportion.", "The states at the Fermi level are averaged over about 0.1 eV.", "A label such as Rh1 counts that element's sites, in the structure's order.", "The formation energy is relative to double hcp La, hcp Y (ferromagnetic in r²SCAN, unlike the real metal; the moments lower that metal by about 40 meV per Y atom), fcc Rh and α-Ga.", "Our list of phases has no other structure of this formula, so none was compared."], "caution": "Some of these results are doubtful; see the notes after them.", "values": {"formation_energy_eV_per_atom": -0.859, "energy_above_hull_meV_per_atom": 41, "cohesive_energy_eV_per_atom": 5.08, "band_gap_eV": 0.0, "states_at_fermi_level_per_eV_per_atom": 0.64, "unenhanced_sommerfeld_coefficient_mJ_per_K2_per_mol_of_atoms": 1.52, "density_g_per_cm3": 8.13, "volume_Å3_per_atom": 20.17, "magnetic_order": "none", "dimensions_of_bonding": 3, "is_polar": false, "nearest_neighbours_Å": {"Rh–Ga": 2.48, "Y–Rh": 2.73, "La–Rh": 3.25}, "neighbours": {"La": "8 Rh (4 at 3.25 and 4 at 3.33 Å), 7 Ga (4 at 3.27, 1 at 3.67 and 2 at 3.71 Å) and 2 Y at 3.71 Å", "Y": "4 Rh at 2.73 Å, 4 Ga at 3.04 Å and 4 La at 3.71 Å [distorted cuboctahedron]", "Rh1 and Rh2": "4 Ga at 2.48 Å, 4 Rh at 3.04 Å and 4 La at 3.25 Å [distorted cuboctahedron]", "Rh3": "3 Ga (1 at 2.54 and 2 at 2.73 Å), 2 Y at 2.73 Å and 4 La at 3.33 Å", "Ga1": "4 Rh at 2.73 Å, 4 Y at 3.04 Å and 4 La at 3.71 Å [distorted cuboctahedron]", "Ga2": "5 Rh (4 at 2.48 and 1 at 2.54 Å) and 4 La at 3.27 Å"}, "shortest_distances_of_other_pairs_Å": {"Ga–Ga": 3.92}, "lowest_mixture_of_other_formulas": [{"formula": "La2Rh3Ga", "space_group": "R-3m", "share_of_atoms": 0.3, "formation_energy_eV_per_atom": -0.864, "structure_is_from": "Alexandria"}, {"formula": "YRhGa", "space_group": "Pnma", "share_of_atoms": 0.3, "formation_energy_eV_per_atom": -0.943, "structure_is_from": "the Materials Project"}, {"formula": "LaRh2Ga2", "space_group": "I4/mmm", "share_of_atoms": 0.25, "formation_energy_eV_per_atom": -0.9, "structure_is_from": "OQMD"}, {"formula": "LaRhGa", "space_group": "Pnma", "share_of_atoms": 0.15, "formation_energy_eV_per_atom": -0.883, "structure_is_by_analogy": true}], "energy_above_that_mixture_meV_per_atom": 41}, "structure": {"cell": {"a": 4.302, "c": 10.903}, "sites": [["La", "2g", 0, 0.5, 0.2771], ["Y", "1a", 0, 0, 0], ["Rh", "1c", 0.5, 0.5, 0.5], ["Rh", "1d", 0, 0, 0.5], ["Rh", "2g", 0, 0.5, 0.8464], ["Ga", "1b", 0.5, 0.5, 0], ["Ga", "2g", 0, 0.5, 0.6134]], "relaxed_in": "r²SCAN", "before_relaxation": {"source": "a calculated one from the Alexandria database", "space_group": "P-4m2", "cell": {"a": 4.317, "c": 11.024}, "sites": [["La", "2g", 0, 0.5, 0.2772], ["Y", "1a", 0, 0, 0], ["Rh", "1c", 0.5, 0.5, 0.5], ["Rh", "1d", 0, 0, 0.5], ["Rh", "2g", 0, 0.5, 0.8453], ["Ga", "1b", 0.5, 0.5, 0], ["Ga", "2g", 0, 0.5, 0.6149]]}}, "notes_on_the_results": {"notes": ["In a separate calculation of its elastic constants at 0 K, a strain lowered the structure's energy, so it came out mechanically unstable. These values are for it undistorted.", "No lower state came from starting with parallel spins."]}, "run_times": {"relaxation_and_ground_state": ["The learned potential PET-MAD, first guess at the structure, which DFT may not use (10 atoms): 17 s on 4 vCPUs (Intel Xeon).", "r²SCAN single point, 5 runs (10 atoms): from 10 s (192 k-points, light settings) to 28 s (192 k-points, spin-polarised, light settings) on 4 vCPUs (AMD EPYC), summing to 1.8 min.", "r²SCAN relaxation (10 atoms, 196 k-points, 5 steps): 13 s on 16 vCPUs (AMD EPYC).", "r²SCAN single point with band energies (10 atoms, 256 k-points, bands at 121 k-points): 12 s on 16 vCPUs (AMD EPYC).", "Together these used 15 vCPU-minutes."]}}